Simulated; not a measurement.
{"formula": "BaCo2Sn2O7", "space_group": "C2/m", "property": "electric field gradients and quadrupole couplings", "method": {"name": "r²SCAN+U (U = 2.3 eV on Co)", "program": "dft", "known_error": "In our tests on 74 crystals, none a known magnet or with a U, 83 quadrupole couplings lay typically 10% from the measured ones, but small ones can be far off, and in four salts with nearly degenerate d orbitals Fe's Mössbauer splittings were mostly 1.6 to 3 times too large."}, "notes": ["The gradients are for atoms at rest. Vzz is the tensor's principal value of largest size. A coupling is the size of eQVzz/h, for the isotope's tabulated quadrupole moment Q (Stone, IAEA, INDC(NDS)-0833, 2021). A site's number counts its element's sites in the structure's order.", "Spin–orbit coupling is left out, which can move the gradients at and beside Sn. In our tests it moved some heavy elements' by next to nothing, and Bi's in Bi₂Se₃ by over half.", "The gradients are those of the magnetic state, whose order, uneven filling of the orbitals or slight distortion can give a site a gradient or an asymmetry that the structure's symmetry forbids. Where it makes a site's atoms differ, the largest is given. An NQR line leaves out the hyperfine field of that order, which would split it.", "The remaining notes are on the crystal's structure and ground state.", "In our tests on oxides, the gap in r²SCAN with a U missed measured ones by 0.5 eV on average, and was about as often too wide as too narrow.", "r²SCAN+U can choose the wrong magnetic order, or give one to a crystal that really has none.", "With a U, an order of the d orbitals can distort a crystal far more than it really does."], "caution": "The crystal's structure or ground state is in some doubt; see the notes after the results.", "values": {"sites": {"Ba": {"Vzz_1e21_V_per_m2": -5.07, "asymmetry": 0.02, "isotope": "137Ba", "quadrupole_coupling_size_MHz": 29.0, "highest_NQR_line_MHz": 14.5}, "Co": {"Vzz_1e21_V_per_m2": 9.86, "asymmetry": 0.14, "Vzz_axis": "at 61° to its shortest bond (to O)", "isotope": "59Co", "quadrupole_coupling_size_MHz": 100, "highest_NQR_line_MHz": 21.4}, "Sn": {"Vzz_1e21_V_per_m2": -4.93, "asymmetry": 0.02}, "O1": {"Vzz_1e21_V_per_m2": 10.3, "asymmetry": 0.0, "isotope": "17O", "quadrupole_coupling_size_MHz": 6.35, "highest_NQR_line_MHz": 1.91}, "O2": {"Vzz_1e21_V_per_m2": 1.31, "asymmetry": 0.11, "isotope": "17O", "quadrupole_coupling_size_MHz": 0.81, "highest_NQR_line_MHz": 0.242}, "O3": {"Vzz_1e21_V_per_m2": 9.61, "asymmetry": 0.71, "isotope": "17O", "quadrupole_coupling_size_MHz": 5.95, "highest_NQR_line_MHz": 1.65}}}, "structure": {"cell": {"a": 5.888, "b": 5.899, "c": 9.079, "beta": 108.89}, "sites": [["Ba", "2a", 0, 0, 0], ["Co", "4h", 0, 0.2476, 0.5], ["Sn", "4i", 0.3827, 0, 0.7651], ["O", "2b", 0, 0.5, 0], ["O", "4i", 0.2668, 0, 0.5269], ["O", "8j", 0.1266, 0.2485, 0.7565]], "relaxed_in": "r²SCAN+U (U = 2.3 eV on Co)", "starting_structure": "a calculated one from the Alexandria database"}, "ground_state": {"method": "r²SCAN+U", "program": "dft", "energy_above_hull_meV_per_atom": 49, "magnetic_order": "antiferromagnetic"}, "notes_on_the_results": {"notes": ["By Löwdin's projections, Co's d orbitals hold 7.26 electrons, and dxy + dx²−y² − (dxz + dyz)/2 − dz² is +0.38, with z along the axis of Vzz. These counts move charge from anions to cations, so they compare only between sites with like neighbours, and to about 0.03 electron. A positive imbalance makes Vzz more positive, but uneven p orbitals, which aren't counted, often outweigh it.", "The remaining notes are on the crystal's structure and ground state.", "The crystal's structure is within 0.1 Å of space group I4/mmm.", "The crystal's relaxation began in space group I4/mmm with 12 atoms in the primitive cell, and didn't keep that symmetry.", "The electrons with a U may settle in several states, and this is the lowest that a search found in this cell."]}, "run_times": {"this_property": ["r²SCAN+U single point with electric field gradients (24 atoms, 144 k-points, spin-polarised): 43 s on 16 vCPUs (AMD EPYC).", "r²SCAN+U single point (24 atoms, 144 k-points, spin-polarised): 60 s on 16 vCPUs (AMD EPYC).", "Together these used 27 vCPU-minutes."]}}